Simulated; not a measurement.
{"formula": "Ag3Cl8", "space_group": "C2/m", "property": "Bader charges", "method": {"name": "r²SCAN+rVV10, with Bader's analysis of the density", "program": "our DFT code", "known_error": "In our tests on over 100 crystals, our DFT code's and VASP's mean charges of an element differed by 0.01 e in the median, and by about 0.3 e at most, in perchlorates, where our DFT code's match a calculation with all the electrons."}, "notes": ["Sites are numbered by element in the order of the structure's list, and are given only where an element's atoms differ by 0.05 e or more.", "A Bader charge is not an oxidation state: in a salt it's usually smaller, and in an alloy it also counts how the atoms share the space.", "Our own script averages the atoms' charges, and gives any maximum of the density on a bond between two like atoms of a non-metal or metalloid to those atoms.", "Electrons between the atoms, as in an electride, count as an atom's unless the density has a maximum there.", "The remaining notes are on the crystal's structure and ground state.", "Without a U, r²SCAN+rVV10 can turn an insulating oxide or halide with moments into a metal.", "r²SCAN+rVV10 can give a metal moments that are too large, or that the real one lacks, and can choose the wrong order."], "caution": "The crystal's structure or ground state is in some doubt; see the notes after the results.", "structure": {"cell": {"a": 12.299, "b": 7.302, "c": 6.187, "beta": 103.02}, "sites": [["Ag", "2a", 0, 0, 0], ["Ag", "4f", 0.25, 0.25, 0.5], ["Cl", "4i", 0.1439, 0, 0.6185], ["Cl", "4i", 0.4398, 0, 0.3607], ["Cl", "8j", 0.1334, 0.2429, 0.1274]], "relaxed_in": "r²SCAN+rVV10", "starting_structure": "a calculated one from the Alexandria database"}, "values": {"mean_charges_e": {"Ag": 0.83, "Cl": -0.31}, "charges_of_unlike_sites_e": {"Cl1": -0.42, "Cl2": 0.0, "Cl3": -0.41}, "mean_basin_volumes_Å3": {"Ag": 18.0, "Cl": 27.1}}, "ground_state": {"method": "r²SCAN+rVV10", "program": "our DFT code", "energy_above_hull_meV_per_atom": 45, "magnetic_order": "ferrimagnetic"}, "notes_on_the_results": {"notes": ["The remaining notes are on the crystal's structure and ground state.", "The crystal's relaxation began in space group P-1 with 11 atoms in the primitive cell, and ended within 0.03 Å of the higher symmetry of space group C2/m.", "Against the structure on which the magnetic orders were first compared, the lowest one's relaxation strains the crystal by up to 10.1% and shifts atoms by up to 0.50 Å."]}, "run_times": {"this_property": ["Our DFT code, r²SCAN+rVV10 single point with Bader charges (11 atoms, 324 k-points, spin-polarised): 49 s on 16 vCPUs (Intel Xeon)."]}}